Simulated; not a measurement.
{"formula": "AgBi4F13", "space_group": "I-4", "property": "point defect", "of": {"defect": "Bi on Ag's site"}, "method": {"name": "HSE06 supercell at one k-point, with the atoms held where r²SCAN left them after a search in PBEsol, and corrected for its size", "program": "VASP 6.6.1, with our DFT code for the band gap and the permittivities, and pydefect 0.10.1 for the correction"}, "notes": ["Charges from +4 to +2 were calculated, in a supercell of 72 atoms whose images lie 10.9 Å apart. There, at one mean-value k-point, away from Γ, VASP relaxed nine defect structures with PBEsol, and then, with r²SCAN, the best at each charge that the defect held. A relaxation stops, often at its first step in the second functional, once it is predicted to gain under 4 meV more in the first or 8 meV in the second, and that gain is counted. One that runs out of steps may have up to 50 meV left. The size correction (after Kumagai and Oba) uses a static permittivity of 20 to 36 by axis.", "Only the nearest neighbours are listed, so longer bonds may be left out.", "In such a compound of Bi, HSE06's gap may be too wide as well as too narrow, and the levels' depths err with it.", "The remaining notes are on the crystal's structure and ground state.", "r²SCAN puts Cu's and Ag's filled d levels too high, so such a compound's gap is typically 1 to 2 eV too narrow, and can close.", "With spin–orbit coupling a gap in r²SCAN is usually too narrow, so it needn't be nearer the real one than the gap without."], "caution": "Some of these results are doubtful; see the notes after them.", "structure": {"cell": {"a": 9.093, "c": 6.043}, "sites": [["Ag", "2a", 0, 0, 0], ["Bi", "8g", 0.0618, 0.2976, 0.5095], ["F", "2c", 0, 0.5, 0.25], ["F", "8g", 0.0665, 0.3588, 0.8935], ["F", "8g", 0.0834, 0.8588, 0.6871], ["F", "8g", 0.1204, 0.7704, 0.2765]], "relaxed_in": "r²SCAN", "starting_structure": "a guess, made by putting other elements into another crystal's structure, and relaxing or resizing it with learned potentials"}, "values": {"host_band_gap_eV": 5.66, "stable_charges": [2, 1, 0], "further_charges_may_be_stable": true, "transition_levels": [{"charges": "+2/+1", "above_valence_band_eV": 3.94, "below_conduction_band_eV": 1.72}, {"charges": "+1/0", "above_valence_band_eV": null, "below_conduction_band_eV": null}]}, "ground_state": {"method": "r²SCAN", "program": "our DFT code", "energy_above_hull_meV_per_atom": 0, "magnetic_order": "none"}, "notes_on_the_results": {"notes": ["VASP then ran HSE06 on two of the defect's structures and on the perfect cell, with the atoms held. Those are the states that were stable in r²SCAN or might become so, and the hybrid hasn't tested any other charge. The valence-band top is the perfect cell's highest level, moved by r²SCAN's step from its k-point to the true top, and the gap of 5.7 eV is HSE06's by our DFT code. These values leave out spin–orbit coupling, which narrows the ground state's gap by 0.84 eV.", "As the Fermi level rises through the gap, the defect's charge goes from +2 to +1, then 0. (+2/+1) lies 3.94 eV above the valence-band top and 1.72 eV below the conduction-band bottom. (+1/0) isn't settled: at a charge of 0, a further electron may well be held like the one before it, but this method can't show by how much. It isn't known whether the defect can turn negative.", "Counting from the valence-band top, the study from r²SCAN's energies, in the same gap, has (+2/+1) at 3.36 eV; (+1/0) not settled. That study's energy at a charge of +1 isn't plain r²SCAN's, whose self-interaction tends to spread a carrier. The trapped electron's energy is taken from its orbital, as calculated in the same structure without that carrier.", "At a charge of +2, it has 8 F at 2.33 to 2.59 Å, where Ag had 8 F at 2.41 to 2.89 Å. At a charge of +1, with one unpaired electron and 83% of the atoms' spin on one Bi, it has 8 F at 2.34 to 3.03 Å, where Ag had 8 F at 2.41 to 2.89 Å.", "With self-interaction taken out, the study in r²SCAN traps an electron 2.30 eV from the conduction-band bottom, at a charge of +1. Methods can differ by half an eV or more on such a carrier, even on one structure."], "on_the_method": {"known_error": "This sort of defect wasn't checked systematically, but donors' levels deeper than 0.1 eV were 0.3 eV from measured ones on average, and anion vacancies' 0.5 eV."}}, "run_times": {"this_property": ["Our DFT code, r²SCAN single point (18 atoms, 45 k-points): 11 s on 4 vCPUs (AMD EPYC).", "Our DFT code, HSE06 single point with band energies (18 atoms, 3×3×3 k-mesh, bands at 3 k-points): 54 s on 16 vCPUs (AMD EPYC).", "Our DFT code, r²SCAN single point with band energies (18 atoms, 5×5×5 k-mesh, bands at 4 k-points): 29 s on 4 vCPUs (Intel Xeon).", "Our DFT code, r²SCAN DFPT Γ-point phonons, permittivity and Born charges with their ground state (18 atoms, 45 k-points, further k-points of its own for the field's response): 49 s on 16 vCPUs (AMD EPYC).", "pydefect, finite-size charge corrections, 19 runs: 2 to 3 s each on 4 vCPUs, summing to 44 s.", "Its runs, timed or not, include those on the perfect crystal, and the semilocal search for the defect's structures."]}}